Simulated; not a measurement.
{"formula": "Sr2MnMoO6", "space_group": "I4/m", "property": "effective masses", "method": {"name": "r²SCAN+U without spin–orbit coupling or phonons, as the bare bands' conductivity masses, averaged over each edge's carriers at 300 K", "program": "The DFT code and BoltzTraP2 26.3.1", "known_error": "We have no test on magnets, whose masses depend strongly on the functional and the U."}, "notes": ["A carrier's mass is the harmonic mean over directions.", "The distance to the next band is the least at one k-point, among the states within 0.1 eV of the edge.", "The masses are averaged over magnetic domains.", "The moments are held in their order, which a real crystal may have lost at 300 K. Another order, even of nearly the same energy, can halve or double a heavy mass.", "Values are capped at 50 mₑ. A heavier mass is only rough, and the interpolation's noise can make it far too light.", "These masses can depend strongly on the U, and with the same U two codes differed by a quarter in one of our tests. Real carriers in such a crystal may hop as small polarons, which are left out.", "The remaining notes are on the crystal's structure and ground state.", "The gap in r²SCAN+U may be too narrow, but a U on Mo or W can also open a gap in a crystal that is really a metal.", "r²SCAN+U can choose the wrong magnetic order, or give one to a crystal that really has none."], "caution": "Some of these results are doubtful; see the notes after them.", "structure": {"cell": {"a": 5.489, "c": 8.206}, "sites": [["Sr", "4d", 0, 0.5, 0.25], ["Mn", "2a", 0, 0, 0], ["Mo", "2b", 0, 0, 0.5], ["O", "4e", 0, 0, 0.2695], ["O", "8h", 0.2008, 0.2904, 0]], "relaxed_in": "r²SCAN+U (U = 1.7 eV on Mn and 2.7 eV on Mo)", "starting_structure": "a calculated one from the Materials Project"}, "values": {"electron_mass_mₑ": 1.2, "electron_masses_by_direction_mₑ": {"in the ab plane": 0.82, "along c": "over 50"}, "electron_density_of_states_mass_mₑ": 3.9, "effective_density_of_conduction_states_at_300_K_per_cm3": 2e+20, "distance_to_the_next_conduction_band_of_its_spin_eV": 0.32, "hole_mass_mₑ": 2.3, "hole_masses_by_direction_mₑ": {"in the ab plane": 1.8, "along c": 5.0}, "hole_density_of_states_mass_mₑ": 3.9, "effective_density_of_valence_states_at_300_K_per_cm3": 1.9e+20, "distance_to_the_next_valence_band_of_its_spin_eV": 0.44}, "ground_state": {"method": "r²SCAN+U", "program": "dft", "energy_above_hull_meV_per_atom": 21, "magnetic_order": "antiferromagnetic"}, "notes_on_the_results": {"notes": ["Electrons: 0.82 mₑ in the ab plane and 250 along c, with a harmonic mean of 1.23. Their density-of-states mass, with all bands and valleys, is 3.93 mₑ. At the edge's own wavevector, the next band of its spin lies 0.40 eV higher. Among the states within 0.1 eV of the edge, that vertical distance falls to about 0.32 eV.", "The gap of these bands, 0.76 eV, is well under HSE06's, 1.46, but HSE06 can overstate the gaps of such compounds, so either may be the nearer.", "The magnetic cell is twice as large as the crystal's primitive cell. That folds the bands, so the next band can be the same one, brought from another wavevector.", "The remaining notes are on the crystal's structure and ground state.", "Started from a learned potential's guess instead, DFT relaxes the crystal into another form, with space group I4/m and 12.82 Å³ per atom, which is 17 meV per atom lower.", "The crystal lies 21 meV per atom above another structure of this formula, a measured one (COD 1532956) in space group P2_1/c."]}, "run_times": {"this_property": ["r²SCAN+U single point with band energies, 6 runs (20 atoms, 150 k-points, spin-polarised): from 16 s (bands at 1 k-point) to 51 s (bands at 320 k-points) on 16 vCPUs (AMD EPYC), summing to 3.3 min.", "BoltzTraP2, band interpolation and Boltzmann transport (20 atoms, 8 bands, 630 irreducible k-points): 7 s on 4 vCPUs (AMD EPYC).", "Together these used 54 vCPU-minutes."]}}